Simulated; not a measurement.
{"formula": "ScWN3", "space_group": "R3c", "property": "point defect", "of": {"defect": "Sc on W's site"}, "method": {"name": "r²SCAN supercell at one k-point, searched from several starting structures in PBEsol, relaxed in VASP, given its energies by single points in our DFT code, corrected for its size, and set against HSE06's band edges", "program": "VASP 6.6.1 for the supercells' structures, with our DFT code for their energies, our DFT code for the band edges and the permittivity, and pydefect 0.10.1 for the correction", "known_error": "This sort of defect wasn't checked systematically, but donors' levels deeper than 0.1 eV were 0.4 eV from measured ones on average, and anion vacancies' 0.6 eV; formation energies were 0.5 eV off for Schottky and Frenkel pairs, nearly all in halides, and a like calculation of neutral oxygen vacancies was 0.8 eV off. All those tests but the oxygen vacancies' had VASP's energies for the supercells, and not our DFT code's. The cells weren't relaxed again in our DFT code, which would usually change the energies only slightly. A capture's relaxation and emission peak are more sensitive to that."}, "notes": ["Charges from +3 to −3 were calculated, in a supercell of 80 atoms whose images lie 10.6 Å apart. There, at one mean-value k-point, away from Γ, VASP relaxed 23 defect structures with PBEsol, and then, with r²SCAN, the best at each charge that the defect held. A relaxation stops, often at its first step in the second functional, once it is predicted to gain under 4 meV more in the first or 8 meV in the second, and that gain is counted. One that runs out of steps may have up to 50 meV left. The size correction (after Kumagai and Oba) uses a static permittivity of 23 to 90 by axis.", "Where Sc has a partly filled d or f shell, its levels are less sure, since r²SCAN misplaces such a shell.", "This Sc has no valence electron left to give once the defect's charge is −3, so at +3 the further holes are on the host's atoms. Only the nearest neighbours are listed, so longer bonds may be left out. HSE06 often makes so wide a gap too narrow, by a few tenths of an eV or, in the widest, by over 2 eV, so levels may lie further from one edge or both than is given, and one just inside the true gap may be missed. The edges' error also passes into the formation energies of charged states, and of those with a shallow or localised carrier.", "The remaining notes are on the crystal's structure and ground state.", "The gap in r²SCAN is typically 20 to 30% too narrow, by our tests.", "With spin–orbit coupling a gap in r²SCAN is usually too narrow, so it needn't be nearer the real one than the gap without."], "caution": "Some of these results are doubtful; see the notes after them.", "structure": {"cell": {"a": 5.318, "c": 14.16}, "sites": [["Sc", "6a", 0, 0, 0], ["W", "6a", 0, 0, 0.2207], ["N", "18b", 0.0545, 0.3402, 0.2782]], "relaxed_in": "r²SCAN", "starting_structure": "a calculated one from the Alexandria database"}, "values": {"host_band_gap_eV": 2.44, "stable_charges": [3, -3], "transition_levels": [{"charges": "+3/-3", "above_valence_band_eV": 1.23, "below_conduction_band_eV": 1.21}], "formation_energy_with_fermi_level_at_valence_band_top_eV": {"+3": null, "+2": null, "+1": null, "-3": 6.92}, "formation_energy_with_fermi_level_in_mid_gap_eV": null, "growth_for_these_energies": {"chemical_potentials_from_elements_at_0_K_eV": {"Sc": -4.36, "W": -1.4}, "in_equilibrium_with": ["the phases into which the crystal would decompose, in its place", "solid ScN from the Materials Project", "solid W₂N₃ from the Materials Project"]}}, "ground_state": {"method": "r²SCAN", "program": "our DFT code", "energy_above_hull_meV_per_atom": 49, "magnetic_order": "none"}, "notes_on_the_results": {"notes": ["Aligned by the mean electrostatic potential, HSE06's valence-band top lies 0.42 eV below r²SCAN's, and its conduction-band bottom 0.27 eV above r²SCAN's, whose gap is 1.75 eV with the supercell's settings. These values leave out spin–orbit coupling, which narrows the ground state's gap by 0.11 eV. Unless it is said below, a deep level stays put while those edges move, so its depth changes by that edge's shift.", "The formation energies and levels are from single points in our DFT code with r²SCAN, at the same k-point, on the structures that VASP relaxed: the perfect cell's and the defect's at charges of +3, +2, +1, 0, −1 and −3, and also as the trapped hole distorts it. The elements' energies are our DFT code's too, as the chemical potentials are. The structures, the spins, the orbitals that decide which states count and the relaxation that follows a capture are VASP's. So are r²SCAN's own gap and band edges above.", "The level (+3/−3) takes more than one electron at once, but a charge between may be stable, so a negative U isn't shown.", "At a charge of −3, it has 6 N at 2.09 to 2.29 Å, where W had 6 N at 1.87 to 2.24 Å. At a charge of +3, it has 6 N at 2.09 to 2.42 Å, where W had 6 N at 1.87 to 2.24 Å, and one N atom has moved 1.7 Å towards the defect's site, and two N have formed a bond of 1.31 Å.", "By these energies the crystal can't form from N₂ at 1000 K and 1 bar (−1.03 eV for N), so, of the growths that its competing phases allow, the one that needs the least of that gas is taken, whether or not it is the best. These energies put the crystal 48 meV per atom above its competing phases of other formulas, so it is taken as level with them, which narrows the chemical potentials' range or fixes them.", "With the Fermi level at the valence-band top, the formation energy is 4.58 eV at a charge of 0, 6.27 eV at −1 and 6.62 eV at −2. By these runs those charges are never stable.", "With the Fermi level near enough to the valence-band top, or less than 0.13 eV below the conduction-band bottom, its energy is below zero, so it would form until it had pushed the Fermi level back.", "With two or more holes, this defect may have a lower structure than the search found, since the atoms around it can then bond or move in more ways than were tried. So the values that this is likeliest to change aren't given, and the others are for the structures that were found."]}, "run_times": {"this_property": ["Our DFT code, r²SCAN single point (10 atoms, 108 k-points): 9 s on 4 vCPUs (AMD EPYC).", "Our DFT code, HSE06 single point with band energies (10 atoms, 108 k-points, bands at 4 k-points): 41 s on 16 vCPUs (AMD EPYC).", "Our DFT code, r²SCAN single point with band energies (10 atoms, 196 k-points, bands at 4 k-points): 10 s on 4 vCPUs (AMD EPYC).", "Our DFT code, r²SCAN DFPT Γ-point phonons, permittivity and Born charges with their ground state (10 atoms, 5×5×5 k-mesh, further k-points of its own for the field's response): 23 s on 16 vCPUs (AMD EPYC).", "pydefect, finite-size charge corrections, 32 runs: 2 to 5 s each on 4 vCPUs, summing to 82 s.", "Our DFT code, r²SCAN single point, 8 runs (80 atoms, 1 k-point): from 29 s to 2.5 min (spin-polarised, charged cell) on 4 vCPUs (Intel Xeon), summing to 11 min.", "Our DFT code, r²SCAN single point with band energies (10 atoms, 196 k-points, bands at 18 k-points): 24 s on 4 vCPUs (Intel Xeon).", "Its runs, timed or not, include those on the perfect crystal, and any on an element, but not those behind its hull of competing phases."]}}